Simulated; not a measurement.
{"material": "amorphous Ga₀.₉Dy₀.₁O₁.₅ on SiGe₃", "family": "amorphous insulators on silicon, germanium and other cubic channels", "design": {"channel": "SiGe3", "host": "Ga", "guest": "Dy", "share": 0.1, "nitrogen": 0}, "what": "one periodic stack of amorphous Ga₀.₉Dy₀.₁O₁.₅ and SiGe₃(001), with two interfaces", "formula": "Dy6Ga52Ge64O103Si24", "method": "A stack is periodic, with two abrupt interfaces on SiGe₃(001), and has no native oxide, interlayer, hydrogen or fixed charge. The insulator has just enough extra anions to take the electrons of the faces' cut bonds. The channel is an unstrained, ordered cell of eight atoms, and not a random alloy. The insulator was melted and quenched between the faces by the learned potential PET-MAD, with every mass set to 25 u, under restraints that keep the channel whole, its back bonds free of anions, the anions apart and the film unpolarised. Then r²SCAN relaxed it for up to about eight steps at one k-point, with the channel's inner planes held, and lined up the two sides by the potentials at their atoms. The insulator's edges are medians over 6 cells of the glass alone, which PET-MAD quenched and r²SCAN relaxed. They are from PBE0 with 1/ε∞ of exact exchange, in one snapshot of PET-MAD's zero-point and 300 K vibrations. The channel's edges are HSE06's at r²SCAN's lattice, with the valence edge raised as spin–orbit coupling raises r²SCAN's. The code is our DFT code, but for the channel's lattice and spin–orbit shift and the glass's ε∞, which are VASP's.", "check_against_measurements": {"summary": "This method failed its check, against internal photoemission from one group on 12 channels and photoemission from seven groups on silicon. Between channels, a change in the insulator's conduction edge over the channel's valence edge was 0.68 eV off (root mean square), where 0.5 was allowed and predicting no change gives 0.70. A change of insulator was 0.69 eV off for electrons, against 0.64, and 0.87 for holes, against 0.92. Without silica, both were about twice as far off as predicting no change. Against internal photoemission, the conduction edges of insulators other than silica lay 0.5 eV too low on silicon, on average, and 0.5 eV too high on germanium. Barriers for holes were 0.7 eV too high on average, and Al₂O₃'s and HfO₂'s on silicon 0.9 to 2.3 eV too high. Nine of the alloy channels weren't compared, SiGe among them. The channel's gap, which the barrier for electrons subtracts, is unchecked, as are the density, the permittivity and the bonds.", "properties": {}}, "known_limit": "Where our DFT code holds a lanthanide's 4f shell in the core, it uses pslibrary's PAW files with an added f projector. That projector was set by agreement with VASP, so a repeat in VASP isn't wholly independent.", "caveats": ["The potential feels no long-range field, and it sets where the ions near the interface end up, and so the interface's dipole. Melting eight pairs again in r²SCAN moved their mean barriers by up to 0.7 eV, and the standard errors leave that out.", "A stack has a gap if r²SCAN gives it over 0.3 eV at its one k-point. The others are averaged in, and the mean is unsound if they are the majority.", "The learned potential treated Dy as Y. DFT has Dy with its 4f shell in the core, so the edges leave out any 4f levels.", "By our own rule, a cell is partly crystallised if its cations' strongest Bragg peak is over half a perfect crystal's. Glassy ones have 0.15 to 0.4 of it, and some lie between.", "The hybrid's gaps of these glasses can miss those of real films by about 2 eV either way. Silica's is 9.9 eV against a measured 8.9 (Afanas'ev and Stesmans, 2000)."], "this_stack": {"electron_barrier_ev": 0.722, "hole_barrier_ev": 3.348, "r2scan_gap_at_one_k_point_ev": 1.132}, "mean_of_all_stacks": {"electron_barrier_ev": 0.419, "hole_barrier_ev": 3.65, "percent_with_a_gap": 100.0}, "partly_crystallised": false, "strongest_bragg_peak_of_the_cations": 0.193, "mean_atom_of_the_channel_faces": {"bonds_to_insulator_anions": 2.125, "bonds_to_insulator_cations": 0.0, "bonds_along_the_face": 0.0, "share_with_under_four_bonds": 0.0}, "largest_force_left_ev_angstrom": 0.111, "quench_ps": 14.7, "structure_from_learned_potential": {"lattice_angstrom": [[11.229, 0.0, 0.0], [0.0, 11.229, 0.0], [0.0, 0.0, 32.716]], "sites_fractional": [["Ge", 0.0389, 0.023, 0.4388], ["Ge", 0.2374, 0.2488, 0.4299], ["Ge", 0.992, 0.4827, 0.4245], ["Ge", 0.2662, 0.7716, 0.4284], ["Ge", 0.4833, 0.9704, 0.427], ["Ge", 0.7797, 0.2707, 0.4314], ["Ge", 0.526, 0.5314, 0.4291], ["Ge", 0.7467, 0.7291, 0.4304], ["Ge", 0.3755, 0.1245, 0.3881], ["Ge", 0.3774, 0.629, 0.3853], ["Ge", 0.8845, 0.1201, 0.3909], ["Ge", 0.8746, 0.6223, 0.3834], ["Si", 0.1294, 0.374, 0.3827], ["Si", 0.1311, 0.8879, 0.3876], ["Si", 0.6334, 0.3786, 0.3891], ["Si", 0.6334, 0.8703, 0.3868], ["Si", 0.2513, 0.0042, 0.3439], ["Si", 0.2528, 0.5016, 0.3438], ["Si", 0.7537, 0.0001, 0.3463], ["Si", 0.7488, 0.497, 0.3432], ["Ge", 0.0004, 0.2474, 0.3438], ["Ge", 0.0048, 0.7568, 0.3454], ["Ge", 0.5041, 0.254, 0.3464], ["Ge", 0.5053, 0.7534, 0.3431], ["Ge", 0.1264, 0.1236, 0.3003], ["Ge", 0.3736, 0.3764, 0.3003], ["Ge", 0.1264, 0.6236, 0.3003], ["Ge", 0.3736, 0.8764, 0.3003], ["Ge", 0.6264, 0.1236, 0.3003], ["Ge", 0.8736, 0.3764, 0.3003], ["Ge", 0.6264, 0.6236, 0.3003], ["Ge", 0.8736, 0.8764, 0.3003], ["Ge", 0.0014, 0.9986, 0.2565], ["Ge", 0.2486, 0.2514, 0.2565], ["Ge", 0.0014, 0.4986, 0.2565], ["Ge", 0.2486, 0.7514, 0.2565], ["Ge", 0.5014, 0.9986, 0.2565], ["Ge", 0.7486, 0.2514, 0.2565], ["Ge", 0.5014, 0.4986, 0.2565], ["Ge", 0.7486, 0.7514, 0.2565], ["Ge", 0.3736, 0.1236, 0.2136], ["Ge", 0.3736, 0.6236, 0.2136], ["Ge", 0.8736, 0.1236, 0.2136], ["Ge", 0.8736, 0.6236, 0.2136], ["Si", 0.1264, 0.3764, 0.2136], ["Si", 0.1264, 0.8764, 0.2136], ["Si", 0.6264, 0.3764, 0.2136], ["Si", 0.6264, 0.8764, 0.2136], ["Si", 0.2486, 0.9986, 0.1716], ["Si", 0.2486, 0.4986, 0.1716], ["Si", 0.7486, 0.9986, 0.1716], ["Si", 0.7486, 0.4986, 0.1716], ["Ge", 0.0014, 0.2514, 0.1716], ["Ge", 0.0014, 0.7514, 0.1716], ["Ge", 0.5014, 0.2514, 0.1716], ["Ge", 0.5014, 0.7514, 0.1716], ["Ge", 0.1264, 0.1236, 0.1287], ["Ge", 0.3736, 0.3764, 0.1287], ["Ge", 0.1264, 0.6236, 0.1287], ["Ge", 0.3736, 0.8764, 0.1287], ["Ge", 0.6264, 0.1236, 0.1287], ["Ge", 0.8736, 0.3764, 0.1287], ["Ge", 0.6264, 0.6236, 0.1287], ["Ge", 0.8736, 0.8764, 0.1287], ["Ge", 0.9991, 0.9978, 0.0826], ["Ge", 0.2524, 0.2522, 0.0858], ["Ge", 0.0017, 0.4961, 0.0831], ["Ge", 0.2491, 0.7529, 0.0837], ["Ge", 0.5104, 0.9875, 0.0862], ["Ge", 0.7579, 0.2495, 0.0827], ["Ge", 0.504, 0.495, 0.085], ["Ge", 0.7535, 0.7478, 0.0836], ["Ge", 0.3817, 0.117, 0.0483], ["Ge", 0.3764, 0.6202, 0.0426], ["Ge", 0.8902, 0.1308, 0.0355], ["Ge", 0.8696, 0.6154, 0.0369], ["Si", 0.1509, 0.3934, 0.0434], ["Si", 0.1281, 0.8812, 0.0394], ["Si", 0.6324, 0.3766, 0.0419], ["Si", 0.6552, 0.8932, 0.0419], ["Si", 0.2511, 0.0193, 0.0031], ["Si", 0.2658, 0.5151, 0.9895], ["Si", 0.7623, 0.0713, 0.9807], ["Si", 0.7195, 0.5108, 0.9943], ["Ge", 0.052, 0.2544, 0.998], ["Ge", 0.031, 0.723, 0.9967], ["Ge", 0.5233, 0.2233, 0.0057], ["Ge", 0.5271, 0.7507, 0.0086], ["O", 0.6335, 0.1811, 0.5437], ["O", 0.0144, 0.3177, 0.9494], ["O", 0.5168, 0.6704, 0.7423], ["Ga", 0.571, 0.1887, 0.6669], ["O", 0.0526, 0.5155, 0.4743], ["Ga", 0.8097, 0.2056, 0.5301], ["O", 0.023, 0.5615, 0.707], ["O", 0.2697, 0.251, 0.5946], ["O", 0.3259, 0.9283, 0.9748], ["Ga", 0.0539, 0.7075, 0.6793], ["Ga", 0.9379, 0.9382, 0.655], ["O", 0.1123, 0.077, 0.5628], ["O", 0.2421, 0.3947, 0.9626], ["Ga", 0.4535, 0.0397, 0.5907], ["O", 0.0914, 0.8723, 0.6402], ["Ga", 0.7053, 0.1744, 0.8216], ["O", 0.6349, 0.0286, 0.805], ["O", 0.3963, 0.6075, 0.5424], ["O", 0.3786, 0.8682, 0.449], ["O", 0.8483, 0.7568, 0.4684], ["O", 0.2847, 0.5013, 0.6127], ["O", 0.4571, 0.2719, 0.9602], ["O", 0.842, 0.0542, 0.6334], ["Ga", 0.546, 0.5813, 0.5214], ["O", 0.5798, 0.0809, 0.6258], ["O", 0.7814, 0.1772, 0.7705], ["O", 0.6577, 0.6702, 0.5511], ["O", 0.7554, 0.7296, 0.9133], ["Ga", 0.988, 0.4137, 0.5176], ["Ga", 0.3532, 0.2959, 0.8089], ["Ga", 0.2636, 0.5147, 0.8404], ["O", 0.7817, 0.9059, 0.7398], ["O", 0.625, 0.1091, 0.9879], ["Ga", 0.9867, 0.9901, 0.5413], ["O", 0.0931, 0.1015, 0.8529], ["Ga", 0.8689, 0.3161, 0.7534], ["Ga", 0.6267, 0.5375, 0.7427], ["O", 0.0142, 0.9516, 0.4857], ["O", 0.4057, 0.4048, 0.8473], ["O", 0.5596, 0.5707, 0.8871], ["O", 0.8152, 0.148, 0.9415], ["O", 0.2582, 0.9673, 0.7001], ["Ga", 0.0623, 0.4147, 0.6817], ["O", 0.1421, 0.4067, 0.5436], ["O", 0.0757, 0.6398, 0.6291], ["Ga", 0.3626, 0.6405, 0.5955], ["O", 0.185, 0.5385, 0.8924], ["O", 0.7644, 0.6282, 0.7316], ["O", 0.188, 0.1429, 0.9808], ["O", 0.4143, 0.3134, 0.7561], ["O", 0.1159, 0.7871, 0.7263], ["Ga", 0.4828, 0.6879, 0.7964], ["Ga", 0.3058, 0.2767, 0.7151], ["O", 0.4147, 0.2534, 0.6716], ["Ga", 0.5701, 0.9209, 0.8411], ["Dy", 0.7224, 0.6233, 0.853], ["O", 0.9987, 0.3896, 0.8713], ["Ga", 0.2444, 0.1365, 0.8691], ["Ga", 0.5401, 0.0688, 0.5185], ["O", 0.8834, 0.3855, 0.4458], ["O", 0.6528, 0.9616, 0.8897], ["O", 0.3571, 0.6499, 0.8333], ["O", 0.0026, 0.2653, 0.7887], ["Ga", 0.2981, 0.8058, 0.8398], ["O", 0.0268, 0.3985, 0.6263], ["O", 0.2674, 0.7952, 0.9017], ["O", 0.417, 0.9104, 0.8625], ["O", 0.2767, 0.7798, 0.6024], ["Ga", 0.1169, 0.1482, 0.7916], ["O", 0.7886, 0.3128, 0.5784], ["Ga", 0.4936, 0.6815, 0.6837], ["Dy", 0.8842, 0.2517, 0.6368], ["O", 0.1459, 0.1366, 0.4558], ["Ga", 0.655, 0.7191, 0.6103], ["Ga", 0.3475, 0.3547, 0.6292], ["O", 0.8351, 0.0488, 0.5501], ["O", 0.2239, 0.3823, 0.684], ["O", 0.3499, 0.5952, 0.953], ["Ga", 0.0328, 0.6956, 0.821], ["Ga", 0.1205, 0.3908, 0.9108], ["O", 0.29, 0.145, 0.8151], ["Ga", 0.6618, 0.8493, 0.9319], ["O", 0.3925, 0.1081, 0.5415], ["O", 0.5728, 0.9563, 0.5612], ["O", 0.7262, 0.5546, 0.6182], ["Ga", 0.7017, 0.0399, 0.7508], ["O", 0.2081, 0.374, 0.8143], ["Ga", 0.3632, 0.9195, 0.9196], ["Ga", 0.1128, 0.7606, 0.5917], ["O", 0.9164, 0.9272, 0.8807], ["O", 0.7233, 0.4219, 0.8622], ["O", 0.0325, 0.7501, 0.9408], ["Ga", 0.1914, 0.1146, 0.611], ["Ga", 0.9742, 0.8817, 0.7454], ["O", 0.3507, 0.8247, 0.7836], ["Ga", 0.5667, 0.427, 0.8446], ["Ga", 0.0399, 0.4093, 0.8158], ["Dy", 0.0034, 0.7126, 0.5038], ["O", 0.1511, 0.6119, 0.9804], ["O", 0.4536, 0.5149, 0.4765], ["O", 0.1385, 0.6302, 0.5527], ["O", 0.7638, 0.839, 0.6077], ["Dy", 0.2069, 0.2195, 0.5289], ["O", 0.0888, 0.1452, 0.6518], ["O", 0.0075, 0.8341, 0.5568], ["O", 0.3302, 0.0809, 0.9124], ["O", 0.6284, 0.773, 0.6719], ["O", 0.6944, 0.3839, 0.7441], ["O", 0.1282, 0.8217, 0.8379], ["O", 0.2702, 0.3307, 0.4747], ["Dy", 0.8409, 0.3309, 0.9062], ["O", 0.7763, 0.9384, 0.9589], ["O", 0.9692, 0.2545, 0.5196], ["O", 0.5639, 0.0339, 0.4663], ["O", 0.5141, 0.7905, 0.9484], ["O", 0.3194, 0.0125, 0.6216], ["O", 0.5146, 0.3778, 0.6089], ["O", 0.5898, 0.5439, 0.8023], ["O", 0.1168, 0.5652, 0.811], ["Ga", 0.9166, 0.5918, 0.7486], ["O", 0.3445, 0.7604, 0.687], ["Ga", 0.8019, 0.0391, 0.8976], ["Ga", 0.9114, 0.7725, 0.9041], ["O", 0.9058, 0.7913, 0.6843], ["Ga", 0.7216, 0.9893, 0.5925], ["O", 0.6328, 0.633, 0.452], ["O", 0.1931, 0.7045, 0.47], ["O", 0.6403, 0.4472, 0.5337], ["Ga", 0.5785, 0.2754, 0.755], ["O", 0.5751, 0.2712, 0.8135], ["O", 0.9838, 0.0041, 0.7067], ["Ga", 0.6273, 0.4488, 0.6462], ["O", 0.9038, 0.4638, 0.7829], ["O", 0.9394, 0.7386, 0.7765], ["O", 0.6091, 0.6094, 0.9823], ["O", 0.1906, 0.1759, 0.7388], ["O", 0.2325, 0.2773, 0.8975], ["O", 0.4981, 0.6666, 0.6242], ["O", 0.0299, 0.9929, 0.7861], ["Ga", 0.6191, 0.3209, 0.5694], ["Ga", 0.7516, 0.7754, 0.7058], ["O", 0.936, 0.3194, 0.7014], ["O", 0.5899, 0.1351, 0.7224], ["O", 0.9048, 0.5431, 0.5378], ["Dy", 0.2546, 0.5336, 0.5022], ["Ga", 0.3068, 0.2341, 0.9458], ["Ga", 0.1306, 0.0721, 0.6999], ["Ga", 0.5025, 0.6147, 0.9341], ["Ga", 0.7598, 0.5358, 0.5617], ["Ga", 0.0329, 0.9568, 0.8413], ["O", 0.693, 0.2995, 0.6592], ["O", 0.8037, 0.1688, 0.8638], ["O", 0.9179, 0.6737, 0.8598], ["O", 0.7437, 0.2121, 0.4778], ["Ga", 0.2012, 0.6682, 0.9263], ["O", 0.7725, 0.447, 0.9554], ["Ga", 0.2755, 0.8303, 0.7341], ["O", 0.551, 0.5177, 0.6893], ["Ga", 0.2715, 0.875, 0.6501], ["Ga", 0.1216, 0.502, 0.5943], ["O", 0.6039, 0.7703, 0.8248]]}, "structure_after_r2scan": {"lattice_angstrom": [[11.229, 0.0, 0.0], [0.0, 11.229, 0.0], [0.0, 0.0, 32.716]], "sites_fractional": [["Ge", 0.0328, 0.0216, 0.436], ["Ge", 0.23, 0.2478, 0.4285], ["Ge", 0.9845, 0.4818, 0.4227], ["Ge", 0.2619, 0.7705, 0.4275], ["Ge", 0.4784, 0.9685, 0.4266], ["Ge", 0.7722, 0.2727, 0.4304], ["Ge", 0.5183, 0.531, 0.4276], ["Ge", 0.738, 0.729, 0.4292], ["Ge", 0.3724, 0.1244, 0.3887], ["Ge", 0.3719, 0.6285, 0.3844], ["Ge", 0.8777, 0.1212, 0.3909], ["Ge", 0.8694, 0.6238, 0.383], ["Si", 0.1247, 0.3743, 0.3821], ["Si", 0.1289, 0.8868, 0.3869], ["Si", 0.6283, 0.3795, 0.3887], ["Si", 0.6283, 0.8714, 0.3867], ["Si", 0.2503, 0.0038, 0.3434], ["Si", 0.2502, 0.4997, 0.3428], ["Si", 0.7509, 0.9987, 0.3456], ["Si", 0.747, 0.4958, 0.3426], ["Ge", 0.9976, 0.2455, 0.3432], ["Ge", 0.0031, 0.7557, 0.3445], ["Ge", 0.5018, 0.2527, 0.3458], ["Ge", 0.5035, 0.7523, 0.3426], ["Ge", 0.1264, 0.1236, 0.3003], ["Ge", 0.3736, 0.3764, 0.3003], ["Ge", 0.1264, 0.6236, 0.3003], ["Ge", 0.3736, 0.8764, 0.3003], ["Ge", 0.6264, 0.1236, 0.3003], ["Ge", 0.8736, 0.3764, 0.3003], ["Ge", 0.6264, 0.6236, 0.3003], ["Ge", 0.8736, 0.8764, 0.3003], ["Ge", 0.0014, 0.9986, 0.2565], ["Ge", 0.2486, 0.2514, 0.2565], ["Ge", 0.0014, 0.4986, 0.2565], ["Ge", 0.2486, 0.7514, 0.2565], ["Ge", 0.5014, 0.9986, 0.2565], ["Ge", 0.7486, 0.2514, 0.2565], ["Ge", 0.5014, 0.4986, 0.2565], ["Ge", 0.7486, 0.7514, 0.2565], ["Ge", 0.3736, 0.1236, 0.2136], ["Ge", 0.3736, 0.6236, 0.2136], ["Ge", 0.8736, 0.1236, 0.2136], ["Ge", 0.8736, 0.6236, 0.2136], ["Si", 0.1264, 0.3764, 0.2136], ["Si", 0.1264, 0.8764, 0.2136], ["Si", 0.6264, 0.3764, 0.2136], ["Si", 0.6264, 0.8764, 0.2136], ["Si", 0.2486, 0.9986, 0.1716], ["Si", 0.2486, 0.4986, 0.1716], ["Si", 0.7486, 0.9986, 0.1716], ["Si", 0.7486, 0.4986, 0.1716], ["Ge", 0.0014, 0.2514, 0.1716], ["Ge", 0.0014, 0.7514, 0.1716], ["Ge", 0.5014, 0.2514, 0.1716], ["Ge", 0.5014, 0.7514, 0.1716], ["Ge", 0.1264, 0.1236, 0.1287], ["Ge", 0.3736, 0.3764, 0.1287], ["Ge", 0.1264, 0.6236, 0.1287], ["Ge", 0.3736, 0.8764, 0.1287], ["Ge", 0.6264, 0.1236, 0.1287], ["Ge", 0.8736, 0.3764, 0.1287], ["Ge", 0.6264, 0.6236, 0.1287], ["Ge", 0.8736, 0.8764, 0.1287], ["Ge", 0.9954, 0.9998, 0.0825], ["Ge", 0.2484, 0.2546, 0.0858], ["Ge", 0.9984, 0.4982, 0.0834], ["Ge", 0.2464, 0.7542, 0.0835], ["Ge", 0.5077, 0.99, 0.0857], ["Ge", 0.754, 0.2507, 0.0829], ["Ge", 0.4997, 0.4987, 0.0851], ["Ge", 0.751, 0.7495, 0.0837], ["Ge", 0.3748, 0.1186, 0.0476], ["Ge", 0.3722, 0.6233, 0.0412], ["Ge", 0.8825, 0.1316, 0.0349], ["Ge", 0.8634, 0.615, 0.0364], ["Si", 0.1442, 0.3949, 0.0427], ["Si", 0.123, 0.8825, 0.039], ["Si", 0.624, 0.375, 0.0423], ["Si", 0.6552, 0.8963, 0.0415], ["Si", 0.242, 0.0239, 0.0022], ["Si", 0.2534, 0.5181, 0.9904], ["Si", 0.7506, 0.073, 0.981], ["Si", 0.7118, 0.5081, 0.9952], ["Ge", 0.0404, 0.2594, 0.9981], ["Ge", 0.0197, 0.7277, 0.9966], ["Ge", 0.5114, 0.2273, 0.004], ["Ge", 0.527, 0.7503, 0.01], ["O", 0.6192, 0.1781, 0.5428], ["O", 0.9991, 0.3215, 0.9494], ["O", 0.4899, 0.6713, 0.7407], ["Ga", 0.5447, 0.1957, 0.6662], ["O", 0.0425, 0.5175, 0.4729], ["Ga", 0.7967, 0.2027, 0.5282], ["O", 0.9882, 0.568, 0.7053], ["O", 0.2516, 0.2499, 0.5912], ["O", 0.3155, 0.9381, 0.9715], ["Ga", 0.0283, 0.7096, 0.6773], ["Ga", 0.9134, 0.9376, 0.6521], ["O", 0.0946, 0.0743, 0.5602], ["O", 0.2286, 0.3997, 0.9617], ["Ga", 0.4345, 0.0415, 0.5899], ["O", 0.0668, 0.8707, 0.6382], ["Ga", 0.6802, 0.1792, 0.8211], ["O", 0.6101, 0.0333, 0.8042], ["O", 0.3796, 0.6043, 0.5415], ["O", 0.3741, 0.8655, 0.4486], ["O", 0.8369, 0.7565, 0.4681], ["O", 0.2659, 0.4986, 0.6116], ["O", 0.4433, 0.2707, 0.9578], ["O", 0.8204, 0.0553, 0.6299], ["Ga", 0.5291, 0.5822, 0.5198], ["O", 0.5506, 0.086, 0.6267], ["O", 0.7574, 0.1824, 0.7702], ["O", 0.6384, 0.6741, 0.5498], ["O", 0.7367, 0.7322, 0.9123], ["Ga", 0.9711, 0.4137, 0.5143], ["Ga", 0.3288, 0.3026, 0.8071], ["Ga", 0.2402, 0.5202, 0.8394], ["O", 0.7558, 0.9136, 0.7382], ["O", 0.6129, 0.1128, 0.9868], ["Ga", 0.9727, 0.9858, 0.5376], ["O", 0.0654, 0.11, 0.8505], ["Ga", 0.8434, 0.3219, 0.7526], ["Ga", 0.6028, 0.5423, 0.7413], ["O", 0.0069, 0.9473, 0.4828], ["O", 0.383, 0.4118, 0.8451], ["O", 0.5403, 0.5757, 0.887], ["O", 0.8022, 0.152, 0.9415], ["O", 0.233, 0.9697, 0.6979], ["Ga", 0.032, 0.4211, 0.6816], ["O", 0.1242, 0.4057, 0.5418], ["O", 0.0545, 0.6383, 0.6278], ["Ga", 0.3412, 0.6399, 0.5938], ["O", 0.1649, 0.5439, 0.8918], ["O", 0.7378, 0.6367, 0.7318], ["O", 0.1769, 0.1475, 0.9806], ["O", 0.389, 0.3198, 0.7543], ["O", 0.0929, 0.7891, 0.7243], ["Ga", 0.4604, 0.6912, 0.795], ["Ga", 0.2776, 0.2897, 0.7132], ["O", 0.3883, 0.2662, 0.6697], ["Ga", 0.5486, 0.9243, 0.8407], ["Dy", 0.7016, 0.6277, 0.8523], ["O", 0.9782, 0.3939, 0.8706], ["Ga", 0.2149, 0.1478, 0.8672], ["Ga", 0.524, 0.0663, 0.518], ["O", 0.8784, 0.3849, 0.4457], ["O", 0.6304, 0.9626, 0.8893], ["O", 0.3333, 0.6551, 0.8315], ["O", 0.9791, 0.2724, 0.7868], ["Ga", 0.2754, 0.8111, 0.8376], ["O", 0.0043, 0.3994, 0.6255], ["O", 0.2456, 0.7992, 0.9003], ["O", 0.3936, 0.916, 0.8606], ["O", 0.2553, 0.7781, 0.6015], ["Ga", 0.0922, 0.1541, 0.7887], ["O", 0.7757, 0.309, 0.5765], ["Ga", 0.4707, 0.6839, 0.6817], ["Dy", 0.8633, 0.2526, 0.6355], ["O", 0.1353, 0.1374, 0.4542], ["Ga", 0.635, 0.7206, 0.609], ["Ga", 0.3385, 0.3538, 0.6223], ["O", 0.8206, 0.0438, 0.5462], ["O", 0.1895, 0.4012, 0.6897], ["O", 0.3372, 0.5961, 0.9523], ["Ga", 0.0107, 0.7036, 0.8199], ["Ga", 0.1, 0.3977, 0.9106], ["O", 0.2628, 0.153, 0.8133], ["Ga", 0.644, 0.8515, 0.9317], ["O", 0.3762, 0.1054, 0.54], ["O", 0.5577, 0.9562, 0.562], ["O", 0.7078, 0.5569, 0.616], ["Ga", 0.676, 0.0466, 0.7501], ["O", 0.1842, 0.3807, 0.8127], ["Ga", 0.3331, 0.9307, 0.9159], ["Ga", 0.0923, 0.7576, 0.59], ["O", 0.895, 0.9314, 0.8793], ["O", 0.7014, 0.4254, 0.8613], ["O", 0.0123, 0.7558, 0.9414], ["Ga", 0.1712, 0.1149, 0.6082], ["Ga", 0.9529, 0.8861, 0.7428], ["O", 0.3272, 0.8298, 0.7816], ["Ga", 0.5445, 0.433, 0.8438], ["Ga", 0.0158, 0.4158, 0.8147], ["Dy", 0.9955, 0.7126, 0.5006], ["O", 0.1399, 0.6179, 0.9802], ["O", 0.4415, 0.5161, 0.4748], ["O", 0.1239, 0.6278, 0.5517], ["O", 0.7486, 0.8375, 0.607], ["Dy", 0.1839, 0.2196, 0.5259], ["O", 0.0685, 0.1493, 0.6488], ["O", 0.9902, 0.8308, 0.5543], ["O", 0.3031, 0.0897, 0.9092], ["O", 0.6055, 0.7761, 0.6701], ["O", 0.6697, 0.3889, 0.7433], ["O", 0.1066, 0.8306, 0.8359], ["O", 0.2584, 0.3308, 0.4737], ["Dy", 0.8214, 0.3325, 0.9053], ["O", 0.7614, 0.9431, 0.9561], ["O", 0.9566, 0.2531, 0.5179], ["O", 0.559, 0.0262, 0.4672], ["O", 0.5052, 0.7858, 0.9517], ["O", 0.2969, 0.0116, 0.6193], ["O", 0.5003, 0.3792, 0.6051], ["O", 0.5672, 0.5487, 0.8013], ["O", 0.0933, 0.572, 0.8105], ["Ga", 0.8896, 0.5992, 0.7483], ["O", 0.3235, 0.7646, 0.6855], ["Ga", 0.7802, 0.0417, 0.8982], ["Ga", 0.8928, 0.7768, 0.904], ["O", 0.8817, 0.7957, 0.6838], ["Ga", 0.7092, 0.9858, 0.5886], ["O", 0.6235, 0.633, 0.4506], ["O", 0.1858, 0.7031, 0.4688], ["O", 0.6266, 0.45, 0.5322], ["Ga", 0.5524, 0.2821, 0.7544], ["O", 0.5506, 0.2761, 0.8126], ["O", 0.9608, 0.0074, 0.7035], ["Ga", 0.609, 0.452, 0.6441], ["O", 0.8783, 0.4705, 0.7823], ["O", 0.9165, 0.7461, 0.7754], ["O", 0.6002, 0.6051, 0.9838], ["O", 0.1667, 0.1793, 0.7363], ["O", 0.2125, 0.2869, 0.8961], ["O", 0.4773, 0.6673, 0.6224], ["O", 0.006, 0.9984, 0.7836], ["Ga", 0.6085, 0.3208, 0.5665], ["Ga", 0.7265, 0.7823, 0.7049], ["O", 0.9073, 0.3223, 0.7002], ["O", 0.5649, 0.143, 0.7217], ["O", 0.889, 0.5433, 0.5353], ["Dy", 0.2413, 0.5307, 0.5003], ["Ga", 0.2899, 0.2426, 0.9443], ["Ga", 0.1075, 0.0766, 0.6971], ["Ga", 0.4928, 0.6156, 0.936], ["Ga", 0.7441, 0.543, 0.5591], ["Ga", 0.008, 0.964, 0.8391], ["O", 0.671, 0.3021, 0.6576], ["O", 0.7752, 0.1714, 0.8641], ["O", 0.8973, 0.6802, 0.8589], ["O", 0.7285, 0.2198, 0.477], ["Ga", 0.1931, 0.6688, 0.9264], ["O", 0.7585, 0.4476, 0.9546], ["Ga", 0.252, 0.834, 0.7321], ["O", 0.5321, 0.5211, 0.687], ["Ga", 0.2488, 0.8764, 0.6483], ["Ga", 0.1018, 0.4988, 0.5929], ["O", 0.5802, 0.7737, 0.824]]}, "definitions": "The barrier for holes is the channel's valence edge less the insulator's, and that for electrons is the insulator's conduction edge less the channel's. By our own rule, the glass's valence edge passes over one filled level for every 20 anions, which in oxides usually puts it 0.2 to 0.7 eV under the highest, and with nitrogen can put it further. Its conduction edge passes over up to as many empty levels that are spread over fewer than ten atoms.", "run_times": ["r²SCAN and HSE06 on the channel's crystal in our DFT code (8 atoms): 227 s on 16 vCPUs (AMD EPYC).", "melt, quench and vibrations of the glass with PET-MAD, 6 runs (120 atoms): 1,575 to 2,671 s each on 4 vCPUs (AMD EPYC, Intel Xeon).", "r²SCAN relaxation of the glass in our DFT code, 6 runs (120 atoms): 193 to 624 s each on 16 vCPUs (AMD EPYC, Intel Xeon).", "levels of the glass in our DFT code, once with HSE06 and twice with dielectric-dependent PBE0, 6 runs (120 atoms): 369 to 720 s each on 16 vCPUs (AMD EPYC).", "melt and quench of the insulator on the channel with PET-MAD, 10 runs (249 atoms): 960 to 1,653 s each on 16 vCPUs (AMD EPYC, Intel Xeon).", "r²SCAN relaxation of the stack in our DFT code, 10 runs (249 atoms): 240 to 558 s each on 16 vCPUs (AMD EPYC, Intel Xeon)."]}